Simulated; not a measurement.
{"material": "amorphous SiO₂/largely crystalline HfO₂ with an oxide layer of 75% Ac and 25% Gd", "family": "dipole layers between amorphous silica and largely crystalline hafnia", "design": {"dopant": "Gd", "codopant": "Ac", "share": 75}, "added_cations_1e14_per_cm2": {"Ac": 5.44, "Gd": 1.81}, "method": "Learned potentials made this structure. NEP89 quenched the two films, and PET-MAD relaxed them, and then, with every mass set to 25 u, melted the middle of the stack at 5000 K, held it at 3200 K for 4.5 ps, cooled it to 1400 K in 9 ps and then to 100 K, and relaxed it. r²SCAN in VASP at 420 eV (PAW, Γ point, dipole correction) then relaxed it for up to 12 steps, towards 0.12 eV/Å. Atoms tagged 0 stayed where the potentials put them, and those tagged 2 moved as one body. A threshold shift is the vacuum step of a blank, which is the same stack with a layer of HfO₂, less this stack's. The learned potential is poor for open 4f shells, so it melted Y in place of Gd, and only the DFT relaxation tells the two apart. There Gd is trivalent, with its 4f electrons held in the core, so their levels are left out of the gap. Our DFT code has no PAW file of Eu, Gd or Yb with 4f in the core, so VASP calculated these cells. The undoped ones are our DFT code's.", "check_against_measurements": "This method missed its check: for six elements, differences between mean shifts were 0.32 V off, where 0.25 was allowed and predicting no change gives 0.44. That supports a large change's direction, and not its size. The other quantities are unchecked. No measured shift was compared for Ac. Measured with Gd alone, in other stacks: about −0.35 V from a cap of unknown dose, though +0.11 V without the gate's silicon overlayer (Caraveo-Frescas et al., Applied Physics Letters, 2012).", "limits": "There is no silicon channel, gate metal or fixed charge, and the layer was put at the interface by hand. The potentials have no explicit long-range electrostatics. PET-MAD's energies favour large dipoles more than r²SCAN's do, so it probably exaggerates differences between layers. The slab's free faces can set its gap. The melt's height is fixed by an assumed volume for each oxide, which the added thickness mostly repeats.", "note": "This is one small glass. Its step scatters from glass to glass by 0.6 to 1.2 V, depending on the layer, so only the mean of many is a prediction. A state's shares are of its weight inside VASP's PAW spheres, and another division would give other shares.", "zero_of_the_shifts": "The blank only adds HfO₂ to HfO₂, which should shift nothing, yet its vacuum step lies 0.26 ± 0.05 V from that of the stack with no layer, for an unknown cause. So the zero of these shifts is unsure by about that much, and those from the blank were mostly more negative than the measured ones.", "threshold_shift_of_all_cells_V": {"mean": -0.62, "standard_error": 0.065, "cells": 128, "mean_from_the_stack_with_no_layer": -0.355}, "r2SCAN": {"vacuum_step_hafnia_less_silica_eV": -1.067, "slab_gap_eV": 3.774, "highest_filled_state_shares": {"O": 0.88, "Si": 0.0, "Hf": 0.01, "Ac": 0.08, "Gd": 0.03}, "lowest_empty_state_shares": {"O": 0.16, "Si": 0.0, "Hf": 0.84, "Ac": 0.0, "Gd": 0.01}, "threshold_shift_V": -0.71, "largest_force_left_eV_per_angstrom": 0.154, "dopants": {"Ac": {"effective_coordination_number": 5.97, "oxygen_bond_angstrom": 2.568, "share_of_its_oxygens_on_Si": 0.5, "share_of_its_oxygens_on_Hf": 0.42}, "Gd": {"effective_coordination_number": 5.12, "oxygen_bond_angstrom": 2.306, "share_of_its_oxygens_on_Si": 0.44, "share_of_its_oxygens_on_Hf": 0.33}}, "Si_O_Si_bridges": 41, "oxygens_on_one_Si": 14, "O_O_bonds": 0}, "structure_from_the_learned_potentials": {"cell_angstrom": [10.5, 10.5, 30.0], "elements": "O O Si O Si Si Si O O O O Si O O O O O O O Si O Si O Si O Si Si O O Si O Si O O O O O Si O O Si O Si Si O O Si O O O O Si Si O O O Si O Si O O O O O O O O Si O Si Si O O O O O Hf O O Hf Hf Hf O O Hf O O O O O Hf O O Hf Hf Hf Hf O O O O O Hf O Hf O O O Hf O O O O O O O Hf Hf Hf Hf Hf O Hf Hf O O O O O O Hf O O Hf O O O Hf O O Hf O O O O O O Ac Gd Ac Gd O O O Ac Ac Ac O O O Ac O O O", "tags": "10101110010010010110101010010010010000111011101000000100111001110110001011212111111121122221121212111121122121122222111111212111111121111221111111111111111111111111", "positions_angstrom": [[3.665, 1.323, 10.01], [4.858, 1.587, 7.637], [4.843, 6.685, 9.56], [4.294, 5.002, 6.716], [10.187, 1.327, 10.745], [2.709, 1.707, 11.287], [0.932, 6.58, 16.854], [9.667, 4.363, 6.12], [8.791, 8.791, 8.263], [9.351, 0.264, 9.826], [9.619, 6.216, 7.783], [8.195, 3.984, 6.741], [3.888, 5.495, 10.22], [8.882, 0.385, 5.169], [7.023, 5.058, 6.385], [2.537, 3.324, 11.349], [2.601, 3.229, 5.904], [8.102, 2.884, 13.17], [7.25, 3.309, 10.699], [2.325, 1.642, 6.005], [7.658, 5.944, 14.862], [7.65, 1.052, 6.015], [2.98, 5.438, 12.699], [9.894, 7.629, 8.52], [2.89, 1.233, 16.231], [5.708, 5.776, 6.972], [1.197, 8.036, 6.244], [8.597, 0.454, 14.429], [0.794, 8.129, 7.841], [0.125, 5.529, 6.69], [5.447, 7.496, 10.796], [8.999, 10.402, 8.269], [2.305, 1.253, 7.608], [3.316, 1.1, 12.622], [0.942, 1.291, 5.262], [7.701, 0.554, 7.567], [5.988, 5.991, 8.56], [3.509, 1.893, 8.515], [6.313, 1.256, 12.155], [0.219, 7.954, 17.367], [2.72, 4.936, 11.174], [0.524, 9.231, 5.391], [9.166, 1.767, 13.649], [10.001, 8.995, 16.29], [10.16, 6.567, 12.556], [8.339, 3.732, 8.338], [8.817, 6.547, 15.758], [3.242, 3.494, 8.524], [4.696, 9.592, 7.081], [5.389, 7.23, 6.311], [7.774, 2.646, 5.962], [4.857, 0.524, 6.38], [4.173, 8.086, 6.988], [9.057, 5.203, 10.519], [3.883, 7.493, 8.482], [3.593, 0.827, 5.396], [8.57, 3.781, 9.927], [8.662, 9.395, 17.083], [10.288, 6.125, 11.015], [1.544, 5.079, 7.35], [6.196, 0.616, 5.481], [9.663, 0.966, 12.252], [1.263, 1.08, 10.81], [10.065, 7.512, 10.143], [0.556, 6.672, 5.623], [9.833, 2.805, 10.274], [1.228, 5.451, 10.715], [10.387, 0.167, 5.749], [2.803, 8.039, 6.128], [2.924, 4.26, 7.119], [6.758, 2.792, 12.18], [10.269, 0.291, 7.359], [4.941, 2.853, 21.56], [8.361, 1.013, 22.045], [6.023, 4.577, 23.008], [4.991, 9.903, 21.467], [1.749, 6.323, 23.984], [4.917, 6.335, 21.719], [5.012, 5.136, 15.309], [1.497, 6.16, 20.234], [5.169, 6.398, 19.631], [3.511, 1.205, 18.179], [10.195, 5.678, 16.11], [8.313, 8.021, 22.028], [9.434, 1.074, 23.762], [2.083, 2.952, 18.501], [6.454, 7.903, 18.789], [6.022, 1.076, 23.015], [8.22, 2.824, 24.109], [3.078, 8.075, 23.946], [6.911, 6.329, 22.389], [2.481, 2.926, 22.074], [6.907, 8.754, 13.117], [1.749, 9.82, 23.988], [4.019, 8.145, 22.194], [6.912, 2.826, 22.39], [1.222, 2.764, 20.341], [8.218, 6.319, 24.105], [7.453, 4.319, 18.181], [6.428, 1.829, 16.175], [5.426, 1.106, 19.084], [1.317, 8.053, 20.264], [9.436, 4.575, 23.749], [9.514, 6.45, 19.51], [6.663, 2.476, 18.084], [3.074, 1.073, 23.935], [10.497, 2.817, 23.046], [4.594, 5.97, 17.78], [6.912, 9.827, 22.393], [8.44, 4.551, 21.975], [2.503, 6.347, 22.085], [8.217, 9.821, 24.115], [10.496, 6.322, 23.049], [10.496, 9.82, 23.057], [6.021, 8.076, 23.016], [0.709, 4.57, 24.822], [4.016, 4.543, 22.164], [3.981, 1.139, 22.095], [5.437, 9.582, 19.408], [8.678, 4.551, 19.861], [3.19, 4.452, 17.564], [5.688, 8.044, 15.816], [9.434, 8.075, 23.758], [8.586, 8.137, 18.955], [3.076, 4.576, 23.934], [9.792, 9.679, 19.567], [2.257, 3.941, 15.889], [2.542, 9.776, 22.093], [10.382, 2.545, 14.386], [3.406, 5.079, 19.984], [6.128, 6.295, 16.447], [7.326, 9.878, 20.246], [0.708, 1.075, 24.831], [8.852, 1.033, 20.0], [3.916, 8.331, 13.41], [4.255, 9.803, 17.779], [9.904, 2.842, 19.293], [1.748, 2.822, 23.982], [0.707, 8.069, 24.829], [6.95, 5.821, 20.378], [1.303, 10.0, 20.172], [1.587, 5.829, 18.125], [8.219, 1.257, 18.107], [1.601, 0.209, 18.337], [4.125, 8.058, 20.044], [0.289, 1.099, 20.903], [5.661, 3.793, 12.793], [1.089, 4.901, 14.055], [5.062, 9.974, 12.494], [4.576, 2.564, 14.747], [6.889, 10.24, 15.65], [8.11, 6.875, 17.162], [7.462, 2.723, 20.346], [0.458, 4.575, 20.752], [9.008, 8.905, 12.665], [5.343, 6.435, 13.107], [3.28, 9.139, 15.52], [5.049, 0.109, 14.586], [9.444, 7.951, 15.076], [4.564, 3.043, 17.62], [0.531, 1.756, 16.708], [0.54, 10.006, 15.662], [1.949, 6.83, 15.655], [2.936, 1.073, 20.273]]}, "structure_after_r2SCAN": {"cell_angstrom": [10.5, 10.5, 30.0], "elements": "O O Si O Si Si Si O O O O Si O O O O O O O Si O Si O Si O Si Si O O Si O Si O O O O O Si O O Si O Si Si O O Si O O O O Si Si O O O Si O Si O O O O O O O O Si O Si Si O O O O O Hf O O Hf Hf Hf O O Hf O O O O O Hf O O Hf Hf Hf Hf O O O O O Hf O Hf O O O Hf O O O O O O O Hf Hf Hf Hf Hf O Hf Hf O O O O O O Hf O O Hf O O O Hf O O Hf O O O O O O Ac Gd Ac Gd O O O Ac Ac Ac O O O Ac O O O", "tags": "10101110010010010110101010010010010000111011101000000100111001110110001011212111111121122221121212111121122121122222111111212111111121111221111111111111111111111111", "positions_angstrom": [[3.624, 1.265, 9.981], [4.858, 1.587, 7.637], [4.833, 6.688, 9.571], [4.294, 5.002, 6.716], [10.108, 1.31, 10.756], [2.618, 1.672, 11.214], [0.61, 6.382, 16.829], [9.667, 4.363, 6.12], [8.791, 8.791, 8.263], [9.283, 0.276, 9.813], [9.619, 6.216, 7.783], [8.195, 3.984, 6.741], [3.843, 5.532, 10.255], [8.882, 0.385, 5.169], [7.023, 5.058, 6.385], [2.441, 3.282, 11.18], [2.601, 3.229, 5.904], [7.92, 2.792, 13.029], [7.103, 3.279, 10.607], [2.325, 1.642, 6.005], [7.375, 5.659, 14.843], [7.65, 1.052, 6.015], [2.849, 5.28, 12.693], [9.894, 7.629, 8.52], [2.54, 0.991, 16.177], [5.708, 5.776, 6.972], [1.197, 8.036, 6.244], [8.423, 0.438, 14.415], [0.794, 8.129, 7.841], [0.125, 5.529, 6.69], [5.429, 7.552, 10.772], [8.999, 10.402, 8.269], [2.305, 1.253, 7.608], [3.156, 1.052, 12.565], [0.942, 1.291, 5.262], [7.701, 0.554, 7.567], [5.988, 5.991, 8.56], [3.509, 1.893, 8.515], [6.203, 1.102, 11.97], [-0.135, 7.731, 17.376], [2.639, 4.896, 11.14], [0.524, 9.231, 5.391], [8.977, 1.717, 13.583], [9.674, 8.767, 16.276], [10.052, 6.524, 12.538], [8.339, 3.732, 8.338], [8.506, 6.307, 15.734], [3.242, 3.494, 8.524], [4.696, 9.592, 7.081], [5.389, 7.23, 6.311], [7.774, 2.646, 5.962], [4.857, 0.524, 6.38], [4.173, 8.086, 6.988], [8.955, 5.205, 10.504], [3.883, 7.493, 8.482], [3.593, 0.827, 5.396], [8.473, 3.765, 9.942], [8.332, 9.18, 17.058], [10.209, 6.107, 10.995], [1.544, 5.079, 7.35], [6.196, 0.616, 5.481], [9.608, 0.897, 12.252], [1.18, 1.049, 10.722], [10.041, 7.504, 10.134], [0.556, 6.672, 5.623], [9.731, 2.808, 10.367], [1.149, 5.436, 10.675], [10.387, 0.167, 5.749], [2.803, 8.039, 6.128], [2.924, 4.26, 7.119], [6.569, 2.657, 12.052], [10.269, 0.291, 7.359], [4.532, 2.624, 21.483], [7.95, 0.796, 21.971], [5.615, 4.35, 22.903], [4.578, 9.666, 21.395], [1.34, 6.096, 23.88], [4.516, 6.114, 21.642], [4.788, 4.892, 15.201], [1.08, 5.926, 20.171], [4.778, 6.178, 19.556], [3.125, 0.952, 18.095], [9.893, 5.464, 16.098], [7.914, 7.78, 21.933], [9.025, 0.847, 23.657], [1.704, 2.707, 18.459], [6.098, 7.673, 18.767], [5.613, 0.849, 22.91], [7.811, 2.597, 24.004], [2.67, 7.848, 23.841], [6.503, 6.102, 22.284], [2.083, 2.682, 21.99], [6.788, 8.781, 13.264], [1.34, 9.593, 23.883], [3.602, 7.916, 22.091], [6.504, 2.598, 22.285], [0.82, 2.512, 20.268], [7.809, 6.092, 24.0], [7.118, 4.053, 18.082], [6.122, 1.59, 16.101], [5.054, 0.857, 19.004], [0.932, 7.819, 20.212], [9.027, 4.348, 23.644], [9.131, 6.189, 19.46], [6.273, 2.209, 17.969], [2.666, 0.846, 23.83], [10.089, 2.59, 22.941], [4.295, 5.65, 17.726], [6.504, 9.6, 22.288], [8.037, 4.33, 21.891], [2.106, 6.119, 22.005], [7.809, 9.594, 24.01], [10.088, 6.095, 22.944], [10.087, 9.593, 22.953], [5.613, 7.849, 22.911], [0.3, 4.343, 24.717], [3.614, 4.321, 22.066], [3.579, 0.91, 21.998], [5.047, 9.351, 19.325], [8.274, 4.29, 19.769], [2.828, 4.188, 17.586], [5.365, 7.739, 15.705], [9.026, 7.848, 23.653], [8.227, 7.883, 18.879], [2.668, 4.349, 23.829], [9.388, 9.421, 19.551], [1.975, 3.763, 15.883], [2.127, 9.543, 22.012], [10.172, 2.524, 14.318], [3.022, 4.854, 19.926], [5.813, 6.01, 16.396], [6.911, 9.687, 20.215], [0.3, 0.848, 24.726], [8.463, 0.783, 19.944], [3.696, 8.166, 13.238], [3.857, 9.559, 17.724], [9.506, 2.609, 19.269], [1.339, 2.595, 23.878], [0.299, 7.842, 24.725], [6.536, 5.55, 20.296], [0.894, 9.762, 20.089], [1.25, 5.61, 18.093], [7.84, 1.018, 18.09], [1.178, -0.001, 18.282], [3.74, 7.83, 19.961], [-0.107, 0.851, 20.847], [5.427, 3.606, 12.663], [0.89, 4.809, 14.01], [4.901, 9.788, 12.328], [4.286, 2.387, 14.671], [6.604, 9.945, 15.415], [7.78, 6.648, 17.132], [7.062, 2.509, 20.289], [0.103, 4.322, 20.708], [8.938, 8.894, 12.727], [5.176, 6.263, 13.089], [2.999, 8.967, 15.374], [4.754, -0.069, 14.452], [9.113, 7.723, 15.068], [4.199, 2.782, 17.582], [0.147, 1.561, 16.608], [0.204, 9.744, 15.577], [1.624, 6.688, 15.641], [2.55, 0.818, 20.197]]}, "run_times": ["melt and quench of 2 cells with the learned potential PET-MAD, 64 runs (164 atoms): 2,941 to 5,178 s each on 4 vCPUs (AMD EPYC, Intel Xeon).", "r²SCAN relaxation in VASP, 128 runs (164 atoms): 1,108 to 4,688 s each on 16 vCPUs (AMD EPYC, Intel Xeon).", "HSE06 single point in VASP, 4 runs (164 atoms): 1,620 to 2,258 s each on 16 vCPUs (AMD EPYC, Intel Xeon)."]}